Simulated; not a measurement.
{"formula": "SrGeTeO6", "space_group": "P312", "property": "point defect", "of": {"defect": "interstitial Te"}, "method": {"name": "r²SCAN supercell at one k-point, searched from several starting structures in PBEsol, corrected for its size, and set against HSE06's band edges", "program": "VASP 6.6.1, with our DFT code for the band edges and the permittivity, and pydefect 0.10.1 for the correction", "known_error": "This sort of defect wasn't checked systematically, but donors' levels deeper than 0.1 eV were 0.4 eV from measured ones on average, and anion vacancies' 0.6 eV; formation energies were 0.5 eV off for Schottky and Frenkel pairs, nearly all in halides, and a like calculation of neutral oxygen vacancies was 0.8 eV off."}, "notes": ["Charges from +6 to 0 were calculated, in a supercell of 72 atoms whose images lie 10.2 Å apart. There, at one mean-value k-point, away from Γ, VASP relaxed 26 defect structures with PBEsol, and then, with r²SCAN, the best at each charge that the defect held. A relaxation stops, often at its first step in the second functional, once it is predicted to gain under 4 meV more in the first or 8 meV in the second, and that gain is counted. One that runs out of steps may have up to 50 meV left. The size correction (after Kumagai and Oba) uses a static permittivity of 6.9 to 10.1 by axis.", "The remaining notes are on the crystal's structure and ground state.", "The gap in r²SCAN is typically 20 to 30% too narrow, by our tests."], "caution": "Some of these results are doubtful; see the notes after them.", "structure": {"cell": {"a": 5.079, "c": 5.442}, "sites": [["Sr", "1a", 0, 0, 0], ["Ge", "1d", "1/3", "2/3", 0.5], ["Te", "1f", "2/3", "1/3", 0.5], ["O", "6l", 0.004, 0.3823, 0.6977]], "relaxed_in": "r²SCAN", "starting_structure": "a measured one from the Crystallography Open Database"}, "values": {"host_band_gap_eV": 5.13, "stable_charges": [4, 3, 2, 1, 0], "further_charges_may_be_stable": true, "transition_levels": [{"charges": "+4/+3", "above_valence_band_eV": 2.02, "below_conduction_band_eV": 3.11}, {"charges": "+3/+2", "above_valence_band_eV": 2.24, "below_conduction_band_eV": 2.89}, {"charges": "+2/+1", "above_valence_band_eV": 3.08, "below_conduction_band_eV": 2.05}, {"charges": "+1/0", "above_valence_band_eV": 3.73, "below_conduction_band_eV": 1.4}], "formation_energy_with_fermi_level_at_valence_band_top_eV": {"+4": -5.75, "+3": -3.73, "+2": -1.49, "+1": 1.59, "0": 5.32}, "formation_energy_with_fermi_level_in_mid_gap_eV": 3.64, "growth_for_these_energies": {"favours_the_defect": "most", "chemical_potentials_from_elements_at_0_K_eV": {"Te": -0.06}, "in_equilibrium_with": ["solid GeO₂ from the Materials Project", "solid SrTe₂O₅ (structure by analogy)", "solid Sr₃Te₄O₁₁ from the Materials Project"]}, "opposite_growth": {"chemical_potentials_from_elements_at_0_K_eV": {"Te": -1.84}, "in_equilibrium_with": ["O₂ gas at 1000 K and 1 bar", "solid SrGeO₃ from the Materials Project"], "adds_to_formation_energy_eV": 1.79}, "unpaired_electrons": {"+4": 0, "+3": 1, "+2": 0, "+1": 1, "0": 0}, "capture_of_a_carrier": {"charge_before": 3, "captures": "electron", "zero_phonon_line_eV": 2.89, "relaxation_energy_eV": 1.04, "mean_phonon_energy_meV": 51, "huang_rhys_factor": 20.2, "classical_barrier_to_nonradiative_capture_eV": 0.82, "emission_peak_if_radiative_eV": 1.85, "emission_width_at_300_K_eV": 0.63}}, "ground_state": {"method": "r²SCAN", "program": "our DFT code", "energy_above_hull_meV_per_atom": 0, "magnetic_order": "none"}, "notes_on_the_results": {"notes": ["Aligned by the mean electrostatic potential, HSE06's valence-band top lies 0.84 eV below r²SCAN's, and its conduction-band bottom 0.33 eV above r²SCAN's, whose gap is 3.96 eV with the supercell's settings. These values leave out spin–orbit coupling, which hardly changes the ground state's gap. Unless it is said below, a deep level stays put while those edges move, so its depth changes by that edge's shift.", "At a charge of +4, it has 6 O at 2.17 to 2.21 Å. At a charge of +3, with one unpaired electron and 56% of the atoms' spin on one Te, it has 6 O at 2.15 to 2.62 Å. At a charge of +2, it has 4 O at 2.16 to 2.24 Å, and one Sr atom has moved 0.8 Å away from it. At a charge of +6, it has 6 O at 1.95 Å. At a charge of +1, with one unpaired electron and 72% of the atoms' spin on one Te, it has 2 O at 2.13 Å.", "From its element at 0 K, whatever else that would form, it costs 0.06 eV less.", "At a charge of +3 the defect can capture an electron from the conduction-band bottom, which frees 2.89 eV. The atoms then move, by 4.5 amu^½ Å in mass-weighted distance, and give 1.04 eV to phonons, so the emission peaks at 1.85 eV. Of that relaxation, 0.32 eV is the correction for the cell's size, mostly for the ions' polarisation beyond it. The motion and its forces are only those within the cell. By the forces that set off that motion, the phonons' mean energy is 51 meV, and so the Huang–Rhys factor is 20. That makes the band 0.55 eV wide at half its height in the cold, and 0.63 eV at 300 K. The two states' parabolas cross 0.82 eV up, which is the classical barrier to capture without light. Any error in HSE06's gap passes into these energies. Stiff modes rule the phonons' mean energy, so the Huang–Rhys factor is a lower bound. The electron is taken from its band's edge, though by this method it first traps itself in this crystal, by 0.45 eV, which would lower the zero-phonon line by as much. In our tests in GaN, this method's emission peaks were 0.15 to 0.9 eV too low.", "No run was made at a negative charge, since the search stops where PBEsol shows no level of the defect's own for more electrons, so such a state isn't ruled out. At a charge of +6 the correction for the cell's size is 7.9 eV. It takes the charge as a point, and hasn't been tested here at so high a charge, so what rests on that state is less sure than usual.", "At a charge of +6, but for the move of the valence-band top to HSE06's, holes are bound hardly more deeply than in the perfect crystal, if at all, and may lie on the host. So that charge isn't counted. Whether a charge more positive than +4 is stable isn't known, since that turns on an energy that this method can't give.", "These numbers aren't settled, and are only for information. With the Fermi level at the valence-band top, the formation energy came out at −6.72 eV at a charge of +6 and −6.00 eV at +5. Counted from the valence-band top, the runs put the level (+6/+4) at 0.49 eV.", "O₂ is taken as no richer than at 1000 K and 1 bar, and all else is at 0 K. With the Fermi level less than 1.44 eV above the valence-band top its energy is below zero, so it would form until it had pushed the Fermi level back.", "The size correction reaches 4.1 eV, so the energy at a charge of +4 and +3 is less sure. The charge +3 is stable by only 0.11 eV, which is within this method's error, so it may not be stable at all. Its structure at a charge of 0 isn't described here, and may differ by bonds that are broken or made. Each charge's spin was chosen at a k-point that splits degenerate levels, and in PBEsol unless another came close there, so a higher one may be the true one. Only its likeliest places were calculated, so a lower one may have been missed. Only the nearest neighbours are listed, so longer bonds may be left out. HSE06 often makes so wide a gap too narrow, by a few tenths of an eV or, in the widest, by over 2 eV, so levels may lie further from one edge or both than is given, and one just inside the true gap may be missed. The edges' error also passes into the formation energies of charged states, and of those with a shallow or localised carrier."]}, "run_times": {"this_property": ["Our DFT code, r²SCAN single point (9 atoms, 81 k-points): 11 s on 4 vCPUs (AMD EPYC).", "Our DFT code, HSE06 single point with band energies (9 atoms, 4×4×4 k-mesh, bands at 1 k-point): 19 s on 16 vCPUs (AMD EPYC).", "Our DFT code, r²SCAN single point with band energies (9 atoms, 6×6×6 k-mesh, bands at 4 k-points): 11 s on 4 vCPUs (AMD EPYC).", "Our DFT code, r²SCAN DFPT Γ-point phonons, permittivity and Born charges with their ground state (9 atoms, 81 k-points, further k-points of its own for the field's response): 14 s on 16 vCPUs (AMD EPYC).", "pydefect, finite-size charge corrections, 30 runs: 2 to 4 s each on 4 vCPUs (AMD EPYC), summing to 73 s.", "Its runs, timed or not, include those on the perfect crystal, and any on an element, but not those behind its hull of competing phases."]}}